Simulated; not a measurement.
{"material": "amorphous Al₄₇Si₂₉P₁₅Li₉ oxide", "nominal_atomic_percent": {"Al": 17.38, "Li": 3.33, "O": 63.03, "P": 5.55, "Si": 10.72}, "how_its_cells_were_made": "The learned potential PET-MAD-S 1.6 cooled 6 melts of about 100 atoms (starting temperature 4000 to 4400 K) at 110 to 120 K/ps, with its pressure corrected to DFT's, to 45% of their starting temperature, and then to 300 K in a few ps. VASP, in r²SCAN+rVV10 without spin, then relaxed each glass's atoms and volume at 0 K. Springs kept the hot anions from pairing. So fast a quench leaves more disorder than a real glass has, and the composition may really crystallise or unmix.", "cell": "Number 3 of 6. One cell's values scatter about the glass's.", "atoms_in_the_cell": {"Al": 18, "Li": 4, "O": 64, "P": 6, "Si": 10}, "structure": {"method": "A learned potential's quench, last relaxed in r²SCAN+rVV10 by our DFT code.", "cubic_cell_side_angstrom": 10.756, "positions_angstrom": {"Al": [[6.03, 9.24, 7.3], [8.61, 1.72, 10.5], [6.06, 10.33, 4.13], [3.17, 4.24, 2.73], [9.56, 2.08, 2.42], [3.42, 3.19, 10.29], [1.76, 4.4, 6.7], [10.07, 9.88, 1.53], [7.21, 10.14, 10.14], [8.21, 1.84, 4.8], [2.2, 8.66, 10.72], [10.44, 7.97, 3.67], [5.61, 1.72, 0.85], [0.88, 9.12, 6.97], [7.13, 3.89, 2.54], [5.8, 1.51, 8.7], [7.7, 4.17, 8.76], [8.66, 5.68, 3.83]], "Li": [[10.61, 5.22, 9.02], [7.19, 7.83, 4.83], [4.37, 7.58, 3.1], [3.75, 9.48, 5.37]], "O": [[6.45, 10.45, 8.59], [7.55, 2.46, 9.17], [8.69, 3.1, 1.02], [4.34, 5.34, 3.41], [1.37, 1.22, 0.53], [0.22, 7.21, 2.09], [4.28, 9.33, 7.32], [5.13, 3.53, 5.06], [10.63, 9.62, 5.62], [1.82, 7.68, 6.76], [5.46, 6.1, 5.84], [0.1, 9.7, 3.15], [6.67, 8.94, 0.53], [1.31, 0.93, 4.89], [6.43, 7.62, 7.74], [5.81, 3.04, 1.94], [0.17, 3.94, 6.12], [10.58, 5.11, 0.81], [7.05, 0.9, 0.24], [2.64, 2.84, 3.68], [0.46, 2.5, 2.5], [8.42, 5.11, 10.06], [8.78, 5.04, 5.49], [4.0, 1.16, 5.26], [2.53, 2.89, 6.38], [2.18, 7.1, 10.0], [6.51, 7.83, 2.78], [8.78, 8.7, 1.72], [9.23, 4.43, 7.84], [6.51, 1.26, 4.72], [2.12, 10.37, 7.17], [4.96, 2.38, 10.08], [3.33, 7.78, 4.74], [0.39, 9.35, 0.14], [1.68, 5.19, 8.26], [8.15, 5.31, 1.98], [8.89, 7.38, 4.14], [9.47, 0.74, 1.29], [4.07, 6.39, 8.1], [1.87, 5.33, 2.25], [8.95, 10.42, 9.79], [0.92, 7.18, 4.57], [4.02, 0.82, 8.36], [6.34, 4.95, 8.07], [9.52, 0.88, 4.14], [1.97, 2.62, 9.38], [5.91, 2.09, 7.08], [6.39, 9.45, 5.59], [8.78, 2.63, 6.21], [7.14, 10.21, 2.76], [10.27, 2.45, 9.96], [2.44, 0.53, 2.61], [4.6, 0.39, 1.21], [2.96, 3.04, 1.31], [3.54, 4.87, 10.12], [2.89, 9.65, 9.45], [10.61, 8.86, 8.33], [0.59, 0.49, 9.08], [4.48, 9.87, 3.51], [10.33, 5.12, 3.3], [6.85, 5.06, 3.9], [2.48, 5.56, 5.59], [8.31, 2.89, 3.42], [3.04, 8.96, 1.47]], "P": [[2.19, 7.05, 5.4], [0.86, 1.76, 9.94], [0.41, 5.7, 2.17], [3.34, 10.27, 8.12], [9.44, 4.03, 6.38], [7.24, 8.86, 1.97]], "Si": [[0.08, 10.73, 4.49], [3.66, 10.29, 2.16], [2.88, 5.94, 9.12], [8.97, 4.7, 0.72], [2.56, 1.97, 5.08], [5.33, 2.05, 5.64], [5.59, 6.25, 7.51], [10.45, 9.91, 9.48], [1.89, 1.94, 2.03], [5.39, 5.06, 4.62]]}}, "density": {"method": "The volume that VASP's r²SCAN+rVV10 gave after the learned potential's quench.", "known_error": "It was 4% from the measured density (root mean square) in 45 oxide glasses and dense films.", "g_per_cm3": 2.67}, "thermal_conductivity": {"method": "Calculated by the harmonic theory of Allen and Feldman, in r²SCAN+rVV10 without spin, by our plane-wave PAW DFT code. That relaxed the cell's atoms again at its volume, to 0.003 eV/Å, and found its force constants by perturbation theory, at 500 eV and Γ. They were interpolated to 4×4×4 wavevectors, with the long-ranged forces of the Born charges. A mode's diffusivity sums its couplings to the others by the heat flux, and we gave that sum's delta function a Gaussian's standard deviation of 1.4 meV, which is four spacings of the lower half of the modes. The modes have Bose–Einstein statistics, and the structure is frozen at every temperature. Anharmonicity, the long free paths of sound waves, any electrons' heat and a film's interfaces are left out.", "known_error": "It usually reads low, and it failed its check on films. For about 55 bulk oxide glasses at room temperature, it gave a median 0.8 of the measured value, and 0.65 to 1.1 for eight in ten. About a quarter of those were measured as diffusivities, which we multiplied by our own heat capacities. For 19 oxide and nitride films the median was 0.8 too, but that range was 0.5 to 1.6, and it predicted the changes between one laboratory's films no better than assuming none. In–Zn and In–Ga–Zn oxides read 0.45 to 0.75, and no oxide of Hf or Zr could be checked. Other temperatures are nearly unchecked, and the cold values can be much lower still, as Si₃N₄'s was at 100 K.", "at_300_k_w_per_m_k": 0.983, "along_x_y_and_z_at_300_k_w_per_m_k": [1.06, 0.867, 1.02], "by_temperature_w_per_m_k": {"100 K": 0.447, "150 K": 0.651, "200 K": 0.798, "250 K": 0.904, "300 K": 0.983, "400 K": 1.09, "500 K": 1.15, "600 K": 1.19}}, "dielectric_response": {"method": "Perturbation theory in r²SCAN+rVV10 by our DFT code, on a shifted 2×2×2 mesh, with the ions' part from the harmonic modes at Γ. One soft mode can dominate that part in a cell.", "known_error": "These weren't themselves checked against measurements. In 356 oxide cells both constants were a median 2% above those of a method in VASP, whose static constant erred by about 25% against measured oxides. That one was 1.6 to 1.8 times too high for five of nine films with much La or Zr, and only 0.4 to 0.6 of the four highest measured constants, those of Nb₂O₅, SrTa₂O₆, LaLuO₃ and a bismuth borate.", "electronic_dielectric_constant": 2.45, "static_dielectric_constant": 6.68, "mean_born_charges_e": {"Al": 2.76, "Li": 1.13, "O": -1.67, "P": 3.4, "Si": 3.2}}, "run_times": ["r²SCAN+rVV10 relaxation, perturbation theory with a field and Allen–Feldman sums in our DFT code (102 atoms): 389 s on 16 vCPUs (AMD EPYC)."]}